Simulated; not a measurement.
{"formula": "Hf5Zr5Sb6", "space_group": "Amm2", "property": "magnetic ground state among collinear orders", "method": {"name": "r²SCAN", "program": "dft", "known_error": "On metals with no moment on V to Ni or in an f shell in our tests, it told rightly whether a magnet has a net moment or is an antiferromagnet in 4 of 7, gave moments to 7 of 18 that have no magnetic order, and made weak magnets' moments several times too large. Its competing phases and elements may have used any of our builds. Put on one zero, their energies agreed within 0.13 meV per atom in nine of ten, but about one magnetic run in fifty ended in another state."}, "notes": ["The moments are spins alone, and a site's is that within a sphere whose radius is about 0.4 of its atom's shortest bond.", "A label such as Hf1 counts that element's sites, in the structure's order.", "The values with spin–orbit coupling rest on a further run, with no atom moved and the spins started along c. All the others leave it out.", "The polarisation is averaged over about 0.1 eV."], "caution": "Some of these results are doubtful; see the notes after them.", "values": {"magnetic_order": "ferromagnetic", "kind_of_order_is_decided_in_this_method": false, "net_moment_μB_per_formula_unit": 2.46, "magnetisation_T": 0.081, "site_moments_μB": {"Hf1": 0.15, "Hf2": 0.03, "Zr1": 0.22, "Zr2": 0.23, "Zr3": 0.23}, "spin_polarisation_at_fermi_level_percent": 24, "with_spin_orbit": {"sizes_of_spin_moments_μB": {"Zr": 0.2}, "net_spin_moment_μB_per_formula_unit": 2.02}, "without_it_on_the_same_k_points": {"sizes_of_spin_moments_μB": {"Zr": 0.21}, "net_spin_moment_μB_per_formula_unit": 2.17}, "list_of_orders": [{"order": "parallel spins (0.1 μB on Hf)", "energy_meV_per_magnetic_atom": 0}, {"order": "spins opposed in half of the Zr2–Zr3 pairs at 5.04 Å (0.1 μB on Hf)", "energy_meV_per_magnetic_atom": 3.0}, {"order": "spins opposed in all of the Zr2–Zr3 pairs at 5.04 Å (0.1 μB on Hf)", "energy_meV_per_magnetic_atom": 3.6}, {"order": "no moments", "energy_meV_per_magnetic_atom": 9.5}]}, "structure": {"cell": {"a": 5.722, "b": 14.609, "c": 8.471}, "sites": [["Hf", "2a", 0, 0, 0], ["Hf", "8f", 0.25, 0.1669, 0.2447], ["Zr", "2b", 0.5, 0, 0.4866], ["Zr", "4d", 0, 0.1267, 0.6182], ["Zr", "4e", 0.5, 0.1272, 0.8727], ["Sb", "2a", 0, 0, 0.3559], ["Sb", "2b", 0.5, 0, 0.1323], ["Sb", "4d", 0, 0.1934, 0.939], ["Sb", "4e", 0.5, 0.1935, 0.5512]], "relaxed_in": "r²SCAN", "starting_structure": "a calculated one from the Alexandria database"}, "ground_state": {"method": "r²SCAN", "program": "dft", "energy_above_hull_meV_per_atom": 49}, "notes_on_the_results": {"notes": ["By their coarse meshes of k-points, the list's energies can be several meV off.", "The magnetic order is undecided, since the lowest states are too close to rank with confidence. One of them has opposed spins and no net moment, and the values are for another. DFT often gives a metal weak moments that the real one lacks, so this one's may not be real.", "This is the lowest state found from 24 collinear starts. The list's distances and energies, per magnetic atom, are from rougher runs with fewer k-points, on the structure relaxed from parallel spins. With the full k-points, and relaxed only where that promised a gain, the best other state lies 2.0 meV per magnetic atom higher. The atoms that count as magnetic here are 1/5 of the Hf and all of the Zr."]}}